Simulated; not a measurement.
{"formula": "Cu5Au2Ga2", "space_group": "P-1", "property": "optical response and colour of a metal", "method": {"name": "r²SCAN", "program": "dft", "known_error": "In our tests on 21 metals, its reflectance near 633 nm missed the measured one by 4 percentage points in the median, but by 19 to 28 in copper, TiN and AuAl₂, and in an earlier test by 38 in VN."}, "notes": ["The spectrum is that of independent particles, without local fields or spin–orbit coupling. The free electrons' damping isn't calculated, but taken as 0.1 eV. The transitions between bands are smeared by 0.1 eV, and their lifetimes, which would smooth peaks and dips, are left out.", "A reflectance is a flat surface's at normal incidence, and the colour is that of its mirror reflection in daylight. They and ε are means over polarisations. The film is free-standing and has that mean ε, and the sunlight is AM1.5G. The sphere is far smaller than the wavelength, and a value for a range is a mean over photon energy.", "r²SCAN puts the filled d bands of Cu and Au too high, so any transitions from them begin too low, in a true metal by some tenths of an eV.", "The lowest plasmon is taken as the first energy at which ε₁ rises through zero with an ε₂ under 2, or under 5 if that zero is sharp. The strongest peak of energy loss can lie far higher. Over 8 eV ε₁ often grazes zero, so the plasmon can be many eV wide, and another zero could have counted. Its energy hasn't been tested against measurement."], "caution": "The crystal's structure or ground state is in some doubt; see the notes after the results.", "structure": {"cell": {"a": 4.905, "b": 5.02, "c": 6.328, "alpha": 89.33, "beta": 68.53, "gamma": 62.66}, "sites": [["Cu", "1a", 0, 0, 0], ["Cu", "2i", 0.0418, 0.6355, 0.7184], ["Cu", "2i", 0.121, 0.117, 0.5996], ["Au", "2i", 0.4723, 0.2055, 0.8463], ["Ga", "2i", 0.4454, 0.35, 0.3102]], "relaxed_in": "r²SCAN", "starting_structure": "a calculated one from the Alexandria database"}, "values": {"unscreened_plasma_energy_of_free_electrons_eV": 5.63, "least_unscreened_plasma_energy_over_polarisations_eV": 5.04, "polarisation_of_plasmon_and_onset": "in the direction in which the crystal conducts best", "lowest_plasmon_eV": 12.55, "interband_onset_eV": null, "reflectance_percent": {"450 nm": 61, "550 nm": 68, "633 nm": 70, "650 nm": 71}, "permittivity_at_633_nm": {"ε1": -14, "ε2": 19}, "interband_ε2": {"0.5 eV": 105, "0.75 eV": 89, "1 eV": 48, "1.25 eV": 34, "1.5 eV": 25, "2 eV": 18, "3 eV": 10, "5 eV": 5.7}, "plasmonic_quality_−ε1/ε2_at_633_nm": 0.72, "colour_CIELAB": {"L*": 86, "a*": 0, "b*": 6, "C*": 6}, "sunlight_absorbed_by_an_opaque_piece_percent": 28, "daylight_through_a_10_nm_film_percent": 25, "width_of_hyperbolic_range_eV": 0.0, "absorption_of_a_small_sphere_in_water_um2_per_um3": {"400 to 700 nm": 17, "700 to 1350 nm": 3.2}, "mean_interband_ε2_from_800_to_2500_nm": 58}, "ground_state": {"method": "r²SCAN", "program": "dft", "energy_above_hull_meV_per_atom": 80, "magnetic_order": "none"}, "notes_on_the_results": {"notes": ["The free electrons' plasma energy is 5.63 eV (6.3 at 40° from c, 5.4 at 12° from a and 5.0 at 24° from b). The plasmon is given for light polarised in the direction in which the crystal conducts best. With the transitions between bands, the lowest plasmon lies at 12.55 eV, where that polarisation's ε₁ rises through zero and ε₂, with the free electrons' part, is 1.6.", "For light polarised in the direction in which the crystal conducts best, the ε₂ of the transitions between bands is already over 1 at 0.3 eV, the lowest energy that is looked at, so no onset is given. A clear window, in which it stays under 1 just above the plasmon, is looked for only where the plasmon lies under 5 eV.", "At 633 nm, depending on the polarisation, the reflectance runs from 65 to 73%, a contrast of 8 points.", "The absorption of a small sphere of it in water has no strong, clear peak between 0.5 and 5 eV, but rises to 87 μm² per μm³ by 5 eV. The sphere's plasmon needs ε₁ near −3.5 and a small ε₂.", "The remaining notes are on the crystal's structure and ground state.", "Started from a learned potential's guess instead, DFT relaxes the crystal into another form, with space group P-1 and 13.74 Å³ per atom, which is 45 meV per atom lower, and which the energy above the hull doesn't count."]}, "run_times": {"this_property": ["r²SCAN single point with independent-particle optics (9 atoms, 540 k-points, 270-point k-mesh for the optics, 121 bands, k·p interpolation between the k-points): 1.7 min on 16 vCPUs (Intel Xeon)."]}}